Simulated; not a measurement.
{"formula": "ThBi", "space_group": "Pm-3m", "property": "orbital make-up of the electronic states", "method": {"name": "r²SCAN+rVV10, with Löwdin's projections of the states", "program": "our DFT code", "known_error": "In our tests on 61 crystals, our DFT code and VASP agreed within 0.05 eV on a centre and 1 point on a share nine times in ten, but another choice of orbitals often changes a share by 10 to 60% of itself, and typically moves a centre by 0.1 eV, or by 0.3 for an early metal's d and 0.7 for a metal's p."}, "notes": ["Our DFT code projects the states on free atoms' orbitals, made orthogonal by Löwdin's method, and our own script averages over energy, so counts and shares are approximate.", "A shell's centre is the mean energy of the middle 80% of its filled states, over all its element's atoms, and its marks are the means around their 10% and 90% points. Its count includes its share of the bonds, so a formally empty shell has one too.", "Energies are from the Fermi level, and states are counted down to −12 eV, or −17 for Th 6d, Bi 6s and Bi 6p. A shell may have gaps between its marks, so its centre is a mean and needn't be a level. Weight in a distant band can pull a mark far out, and the centre too.", "Densities of states are of both spins, and are converged to about 5%, except beside narrow peaks and in dips. Those at the Fermi level are averaged over about 0.1 eV, so beside a steep edge they take in its tail.", "The rest of the states lies in shells that aren't named, such as most elements' outer s, or in no orbital, as between the atoms. Most metals' empty p shells aren't projected on, so their neighbours' counts and shares take in part of that weight.", "The d shell of Th is wide enough to take in part of the neighbours' states, so its weight in the filled states and at the Fermi level can be too high.", "The f shell of Th is empty in the free atom, so its count is mixed in from other states, and its weight in the filled states and at the Fermi level depends much on the projection.", "These states are calculated without spin–orbit coupling, which would split Bi 6p, Th 5f and Th 6d.", "The remaining notes are on the crystal's structure and ground state.", "A real form can lie above another if it is made at high pressure or temperature. DFT can also misrank two forms, as r²SCAN puts rutile above anatase, and hcp Co above bcc.", "r²SCAN+rVV10 can give a metal moments that are too large, or that the real one lacks, and can choose the wrong order."], "caution": "The crystal's structure or ground state is in some doubt; see the notes after the results.", "values": {"filled_shells": {"Th 6d": {"electrons_per_atom": 2.8, "centre_eV": null, "lower_mark_eV": null, "upper_mark_eV": -0.5}, "Th 5f": {"electrons_per_atom": 0.5, "centre_eV": -1.38, "lower_mark_eV": -4.1, "upper_mark_eV": -0.3}, "Bi 6s": {"electrons_per_atom": 1.6, "centre_eV": -10.82, "lower_mark_eV": -11.3, "upper_mark_eV": -8.9}, "Bi 6p": {"electrons_per_atom": 3.4, "centre_eV": -2.47, "lower_mark_eV": -4.1, "upper_mark_eV": -0.8}}, "states_at_the_fermi_level_per_eV_per_atom": 0.55, "mean_states_per_eV_per_atom_in_ranges_from_the_fermi_level": {"−1.5 to 0 eV": 0.87, "−0.3 to 0 eV": 0.48, "0 to 0.3 eV": 0.58, "0 to 1.5 eV": 1.13}, "shares_at_the_fermi_level_percent": {"Th 6d": 65, "Th 5f": 17, "Bi 6p": 12, "the rest": 6}, "states_at_the_fermi_level_per_eV_per_atom_of_its_element": {"Th 6d": 0.72, "Th 5f": 0.19, "Bi 6s": 0.002, "Bi 6p": 0.13}}, "structure": {"cell": {"a": 3.933}, "sites": [["Th", "1a", 0, 0, 0], ["Bi", "1b", 0.5, 0.5, 0.5]], "relaxed_in": "r²SCAN+rVV10", "starting_structure": "a calculated one from the Materials Project"}, "ground_state": {"method": "r²SCAN+rVV10", "program": "our DFT code", "energy_above_hull_meV_per_atom": 77, "magnetic_order": "ferromagnetic", "kind_of_order_is_decided_in_this_method": false}, "notes_on_the_results": {"notes": ["Part of Th 6d lies far down, among the s bands, which pull its lower mark down to −7.2 eV, and can pull its centre too, which comes out at −2.13 eV, so neither is given as a value.", "Within 1.5 eV of the Fermi level the density of states, per eV and atom and averaged over about 0.1 eV, is highest (2.43) at +1.35 eV. Within 1.5 eV of the Fermi level it is lowest (0.47) at −0.20 eV.", "The remaining notes are on the crystal's structure and ground state.", "Another structure of this formula, one built by analogy with a form of CeBi, in space group Fm-3m, lies 60 meV per atom below the crystal.", "The magnetic order is undecided, since the lowest states are too close to rank with confidence."]}, "run_times": {"this_property": ["Our DFT code, r²SCAN+rVV10 single point with density of states, 2 runs (2 atoms, 17×17×17 k-mesh for the density of states, spin-polarised): 18 s (9×9×9 k-mesh) and 27 s (14×14×14 k-mesh) on 4 vCPUs (AMD EPYC)."]}}